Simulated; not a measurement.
{"formula": "LaAgZnAl2", "space_group": "I-4m2", "property": "relaxed structure and formation energy", "method": {"name": "r²SCAN", "program": "dft", "known_error": "On alloys and other crystals with few anions or none in our tests, it missed measured formation enthalpies by 0.05 eV per atom and volumes by 1.5% on average. Its competing phases and elements may have used any of our builds. Put on one zero, their energies agreed within 0.13 meV per atom in nine of ten, but about one magnetic run in fifty ended in another state."}, "notes": ["A learned potential took the relaxation's first steps, and DFT finished it. No distortion of lower symmetry was looked for, except any that an order of spins or orbitals brings, so the crystal may be unstable against one.", "The hull is built from a list of measured and predicted phases of these elements, in the same method. Most of those were relaxed by a learned potential and then loosely by DFT, which in a few left the potential's cell as it was.", "In our tests the cohesive energies of 22 transition metals missed by 0.4 eV per atom on average, and a compound carries its elements' errors in proportion.", "The states at the Fermi level are averaged over about 0.1 eV.", "The formation energy is relative to double hcp La, fcc Ag, hcp Zn and fcc Al.", "Our list of phases has no other structure of this formula, so none was compared."], "values": {"formation_energy_eV_per_atom": -0.416, "energy_above_hull_meV_per_atom": 39, "cohesive_energy_eV_per_atom": 3.51, "band_gap_eV": 0.0, "states_at_fermi_level_per_eV_per_atom": 0.37, "unenhanced_sommerfeld_coefficient_mJ_per_K2_per_mol_of_atoms": 0.88, "density_g_per_cm3": 5.83, "volume_Å3_per_atom": 20.85, "magnetic_order": "none", "dimensions_of_bonding": 3, "is_polar": false, "nearest_neighbours_Å": {"Al–Al": 2.59, "Ag–Al": 2.6, "Zn–Al": 2.6, "La–Al": 3.39}, "neighbours": {"La": "8 Al at 3.39 Å, 4 Ag at 3.46 Å and 4 Zn at 3.46 Å", "Ag": "4 Al at 2.60 Å, 4 Zn at 3.13 Å and 4 La at 3.46 Å [distorted cuboctahedron]", "Zn": "4 Al at 2.60 Å, 4 Ag at 3.13 Å and 4 La at 3.46 Å [distorted cuboctahedron]", "Al": "1 Al at 2.59 Å, 2 Ag at 2.60 Å, 2 Zn at 2.60 Å and 4 La at 3.39 Å"}, "lowest_mixture_of_other_formulas": [{"formula": "LaZn2Al2", "space_group": "I4/mmm", "share_of_atoms": 0.5, "formation_energy_eV_per_atom": -0.507, "structure_is_from": "the Materials Project"}, {"formula": "La2Ag5Al5", "space_group": "Pmmm", "share_of_atoms": 0.4, "formation_energy_eV_per_atom": -0.394, "structure_is_from": "Alexandria"}, {"formula": "LaAgAl", "space_group": "Imm2", "share_of_atoms": 0.1, "formation_energy_eV_per_atom": -0.439, "structure_is_by_analogy": true}], "energy_above_that_mixture_meV_per_atom": 39}, "structure": {"cell": {"a": 4.425, "c": 10.649}, "sites": [["La", "2a", 0, 0, 0], ["Ag", "2c", 0, 0.5, 0.25], ["Zn", "2d", 0, 0.5, 0.75], ["Al", "4e", 0, 0, 0.3786]], "relaxed_in": "r²SCAN", "before_relaxation": {"source": "a calculated one from the Alexandria database", "space_group": "I-4m2", "cell": {"a": 4.463, "c": 10.609}, "sites": [["La", "2a", 0, 0, 0], ["Ag", "2c", 0, 0.5, 0.25], ["Zn", "2d", 0, 0.5, 0.75], ["Al", "4e", 0, 0, 0.3789]]}}, "notes_on_the_results": {"notes": ["No lower state came from starting with parallel or opposed spins."]}, "run_times": {"relaxation_and_ground_state": ["The learned potential PET-MAD, first guess at the structure, which DFT may not use (5 atoms): 11 s on 4 vCPUs (AMD EPYC).", "r²SCAN single point, 8 runs: from 7 s (5 atoms, 288 k-points, light settings) to 23 s (10 atoms, 144 k-points, spin-polarised, light settings) on 4 vCPUs (AMD EPYC), summing to 1.7 min.", "r²SCAN single point (10 atoms, 144 k-points, spin-polarised, light settings): 10 s on 16 vCPUs (AMD EPYC).", "r²SCAN relaxation, 2 runs (5 atoms, 5 steps): 14 s (400 k-points) and 21 s (864 k-points) on 4 vCPUs (AMD EPYC).", "r²SCAN single point with band energies (5 atoms, 512 k-points, bands at 199 k-points): 17 s on 4 vCPUs (AMD EPYC).", "Together these used 14 vCPU-minutes."]}}